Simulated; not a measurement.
{"formula": "MgIrBi", "space_group": "F-43m", "property": "Mössbauer parameters", "of": {"nucleus": "193Ir"}, "method": {"name": "r²SCAN", "program": "dft", "known_error": "In our tests its isomer shifts missed 7 measured ones by 0.12 mm/s on average, of a range of 2.5, but none was in an alloy."}, "notes": ["The parameters are for atoms at rest. They are calculated with harder PAW data than usual. Velocities are for the γ ray of 73 keV.", "The isomer shift is against Ir metal, from the density at the nucleus by a straight line that is fitted to the measured shifts of 7 sites. So few sites make the known error itself unsure, and five of them are complex ions, which we calculated in salts of our own choice.", "The line was fitted to shifts from −2.26 to +0.26 mm/s, so one outside that range may be further off.", "The values leave out spin–orbit coupling."], "structure": {"cell": {"a": 6.395}, "sites": [["Mg", "4a", 0, 0, 0], ["Ir", "4c", 0.25, 0.25, 0.25], ["Bi", "4b", 0.5, 0.5, 0.5]], "relaxed_in": "r²SCAN", "starting_structure": "a calculated one from the Alexandria database"}, "values": {"sites": {"Ir": {"isomer_shift_mm_per_s": 0.33, "quadrupole_splitting_mm_per_s": 0}}}, "ground_state": {"method": "r²SCAN", "program": "dft", "energy_above_hull_meV_per_atom": 79, "magnetic_order": "none"}, "notes_on_the_results": {"notes": ["By Löwdin's projections, Ir's d orbitals hold 8.53 electrons. These counts move charge from anions to cations, so they compare only between sites with like neighbours, and to about 0.03 electron."]}, "run_times": {"this_property": ["r²SCAN single point with electric field gradients, 2 runs (3 atoms, 800 eV cutoff): 27 s (18×18×18 k-mesh) and 67 s (25×25×25 k-mesh) on 4 vCPUs (AMD EPYC).", "r²SCAN single point (3 atoms, 15×15×15 k-mesh): 10 s on 4 vCPUs (AMD EPYC).", "Together these used 6.9 vCPU-minutes."]}}